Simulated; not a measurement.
{"formula": "NiCu4Sn", "space_group": "Pmmn", "property": "relaxed structure and formation energy", "method": {"name": "r²SCAN", "program": "dft", "known_error": "On alloys and other crystals with few anions or none in our tests, it missed measured formation enthalpies by 0.05 eV per atom and volumes by 1.5% on average. Its competing phases and elements may have used any of our builds. Put on one zero, their energies agreed within 0.13 meV per atom in nine of ten, but about one magnetic run in fifty ended in another state."}, "notes": ["A learned potential took the relaxation's first steps, and DFT finished it. No distortion of lower symmetry was looked for, except any that an order of spins or orbitals brings, so the crystal may be unstable against one.", "The values with spin–orbit coupling rest on a further run, with no atom moved. All the others leave it out.", "The hull is built from a list of measured and predicted phases of these elements, in the same method. Most of those were relaxed by a learned potential and then loosely by DFT, which in a few left the potential's cell as it was.", "In our tests the cohesive energies of 22 transition metals missed by 0.4 eV per atom on average, and a compound carries its elements' errors in proportion.", "The states at the Fermi level are averaged over about 0.1 eV.", "A label such as Cu1 counts that element's sites, in the structure's order.", "The formation energy is relative to ferromagnetic fcc Ni, fcc Cu and grey Sn.", "Our list of phases has no other structure of this formula, so none was compared.", "r²SCAN puts grey tin, the reference for Sn, about 0.1 eV per atom too far below white tin, the metal (against the real difference in Mehl et al., arXiv:2010.07168). So a metal's formation energy can be about 0.1 eV too high for each Sn atom, as our fit to measured intermetallics also finds, with a wide scatter. That changes its energy above the hull only where elemental Sn is a competing phase."], "structure": {"origin_choice": 2, "cell": {"a": 3.795, "b": 7.841, "c": 5.186}, "sites": [["Ni", "2a", 0.25, 0.25, 0.1193], ["Cu", "4e", 0.25, 0.5777, 0.1155], ["Cu", "4e", 0.25, 0.5849, 0.6436], ["Sn", "2a", 0.25, 0.25, 0.6205]], "relaxed_in": "r²SCAN", "before_relaxation": {"source": "a calculated one from the Alexandria database", "space_group": "Pmmn", "origin_choice": 2, "cell": {"a": 3.802, "b": 8.043, "c": 5.242}, "sites": [["Ni", "2a", 0.25, 0.25, 0.1228], ["Cu", "4e", 0.25, 0.5772, 0.1141], ["Cu", "4e", 0.25, 0.5833, 0.6407], ["Sn", "2a", 0.25, 0.25, 0.6232]]}}, "values": {"formation_energy_eV_per_atom": 0.035, "energy_above_hull_meV_per_atom": 107, "cohesive_energy_eV_per_atom": 3.88, "band_gap_eV": 0.0, "states_at_fermi_level_per_eV_per_atom": 0.43, "unenhanced_sommerfeld_coefficient_mJ_per_K2_per_mol_of_atoms": 1.01, "density_g_per_cm3": 9.29, "volume_Å3_per_atom": 12.86, "magnetic_order": "none", "formation_energy_with_spin_orbit_eV_per_atom": 0.036, "band_gap_with_spin_orbit_eV": 0.0, "states_at_fermi_level_with_spin_orbit_per_eV_per_atom": 0.43, "dimensions_of_bonding": 3, "is_polar": false, "nearest_neighbours_Å": {"Cu–Cu": 2.45, "Ni–Cu": 2.57, "Ni–Sn": 2.59}, "neighbours": {"Ni": "10 Cu (2 at 2.57, 4 at 2.61 and 4 at 2.63 Å) and 2 Sn at 2.59 and 2.60 Å [cuboctahedron]", "Cu1": "7 Cu at 2.45 to 2.74 Å, 3 Ni (1 at 2.57 and 2 at 2.63 Å) and 2 Sn at 2.70 Å [cuboctahedron]", "Cu2": "7 Cu at 2.45 to 2.76 Å, 2 Ni at 2.61 Å and 3 Sn (1 at 2.63 and 2 at 2.67 Å) [cuboctahedron]", "Sn": "2 Ni at 2.59 and 2.60 Å and 10 Cu (2 at 2.63, 4 at 2.67 and 4 at 2.70 Å) [cuboctahedron]"}, "shortest_distances_of_other_pairs_Å": {"Ni–Ni": 3.79, "Sn–Sn": 3.79}, "lowest_mixture_of_other_formulas": [{"formula": "Cu", "share_of_atoms": 0.635}, {"formula": "Ni6Sn5", "space_group": "C2/c", "share_of_atoms": 0.229, "formation_energy_eV_per_atom": -0.226, "structure_is_from": "our own calculations"}, {"formula": "Ni4Cu3Sn6", "space_group": "Cm", "share_of_atoms": 0.135, "formation_energy_eV_per_atom": -0.147, "structure_is_from": "our own calculations"}], "energy_above_that_mixture_meV_per_atom": 107}, "notes_on_the_results": {"notes": ["No lower state came from starting with parallel or opposed spins."]}, "run_times": {"relaxation_and_ground_state": ["The learned potential PET-OMat, first guess at the structure, which DFT may not use (12 atoms): 6 s on 4 vCPUs (AMD EPYC).", "r²SCAN single point, 9 runs (12 atoms): from 11 s (240 k-points, light settings) to 55 s (210 k-points, spin-polarised, light settings) on 4 vCPUs (Intel Xeon), summing to 3.9 min.", "r²SCAN single point, 5 runs: from 11 s (12 atoms, 600 k-points) to 36 s (24 atoms, 128 k-points, spin-polarised, light settings) on 16 vCPUs, summing to 2.1 min.", "r²SCAN relaxation, 2 runs (12 atoms): 18 s (240 k-points, 6 steps) and 25 s (600 k-points, 4 steps) on 16 vCPUs (Intel Xeon).", "r²SCAN single point with band energies (12 atoms, 288 k-points, bands at 250 k-points): 24 s on 16 vCPUs (Intel Xeon).", "r²SCAN single point with density of states (12 atoms, 128 k-points, 1,024-point k-mesh for the density of states): 15 s on 16 vCPUs (Intel Xeon).", "r²SCAN+SOC single point with density of states (12 atoms, 128 k-points, 1,024-point k-mesh for the density of states): 47 s on 16 vCPUs (Intel Xeon).", "Together these used 84 vCPU-minutes."]}}